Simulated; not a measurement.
{"formula": "AgNp4O12", "space_group": "P-1", "property": "relaxed structure and formation energy", "method": {"name": "r²SCAN", "program": "dft", "known_error": "On compounds of Pa to Cm in our tests, with or without rVV10, it missed over 50 measured formation enthalpies by 0.07 to 0.08 eV per atom and 147 volumes by 2.2% on average."}, "notes": ["A learned potential took the relaxation's first steps, and DFT finished it. No distortion of lower symmetry was looked for, except any that an order of spins or orbitals brings, so the crystal may be unstable against one.", "The values with spin–orbit coupling rest on a further run, with no atom moved and the spins started along c. All the others leave it out. With Pa to Cm we haven't tested the coupling's effect on the formation energy against measurement, and it can differ much between functionals and between programs.", "The hull is built from a list of measured and predicted phases of these elements, in the same method. Most of those were relaxed by a learned potential and then loosely by DFT, which in a few left the potential's cell as it was.", "In our tests the cohesive energies of 22 transition metals missed by 0.4 eV per atom on average, and a compound carries its elements' errors in proportion.", "In our tests the cohesive energies of Th to Cm missed by up to 1 eV per atom.", "A label such as Np1 counts that element's sites, in the structure's order.", "The formation energy is relative to fcc Ag, α-Np and O₂ molecules.", "Our list of phases has no other structure of this formula, so none was compared.", "A partly filled 5f shell has several states in r²SCAN, and a calculation can end in one that is up to 0.1 eV per atom above the lowest, with another gap and another ranking of the magnetic orders. An order of the 5f electrons can distort a crystal far more here than it really does: in our tests it strained a cubic one by 3.5%.", "The moments on neptunium are the spins alone, without the orbital moment, which opposes the spin and is usually as large or larger. The real moments on neptunium, and their order, may be quite different, or they may vanish.", "Neptunium has no stable isotope, so this crystal is radioactive.", "With spin–orbit coupling a gap in r²SCAN is usually too narrow, so it needn't be nearer the real one than the gap without.", "r²SCAN can choose the wrong magnetic order, or give one to a crystal that really has none."], "caution": "Some of these results are doubtful; see the notes after them.", "values": {"formation_energy_eV_per_atom": -2.795, "energy_above_hull_meV_per_atom": 6, "cohesive_energy_eV_per_atom": 5.99, "band_gap_eV": 0.84, "gap_is_direct": false, "least_direct_gap_eV": 0.92, "density_g_per_cm3": 7.41, "volume_Å3_per_atom": 16.44, "magnetic_order": "ferrimagnetic", "kind_of_order_is_decided_in_this_method": true, "net_moment_μB_per_formula_unit": 1.0, "formation_energy_with_spin_orbit_eV_per_atom": -2.838, "band_gap_with_spin_orbit_eV": 0.39, "dimensions_of_bonding": 3, "is_polar": false, "nearest_neighbours_Å": {"Np–O": 1.87, "Ag–O": 2.32}, "neighbours": {"Ag": "4 O (2 at 2.32 and 2 at 2.41 Å) [AgO₄ square]", "Np1": "6 O (2 at 1.87, 2 at 2.17 and 2 at 2.20 Å, the nearest two 180° apart) [NpO₆ octahedron, uneven bonds]", "Np2": "6 O (2 at 1.96, 2 at 1.97 and 2 at 2.33 Å) [NpO₆ octahedron, uneven bonds]", "Np3": "6 O (2 at 1.88, 2 at 2.09 and 2 at 2.28 Å) [NpO₆ octahedron, uneven bonds]", "Np4": "6 O (2 at 1.89, 2 at 2.29 and 2 at 2.32 Å, the nearest two 180° apart) [NpO₆ octahedron, uneven bonds]", "O1": "2 Np at 1.97 and 2.20 Å (162° apart)", "O2": "2 Np at 1.96 and 2.29 Å and 1 Ag at 2.41 Å", "O3": "2 Np at 2.09 and 2.17 Å and 1 Ag at 2.32 Å", "O4, O5 and O6": "2 Np (1 at 1.87 to 1.89 and 1 at 2.28 to 2.33 Å) (159 to 163° apart)"}, "shortest_distances_of_other_pairs_Å": {"Ag–Np": 3.53}, "lowest_mixture_of_other_formulas": [{"formula": "NpO3", "space_group": "I4/mcm", "share_of_atoms": 0.588, "formation_energy_eV_per_atom": -2.971, "structure_is_by_analogy": true}, {"formula": "Np2O5", "space_group": "C2/c", "share_of_atoms": 0.206, "formation_energy_eV_per_atom": -3.315, "structure_is_from": "the Materials Project"}, {"formula": "Ag2NpO4", "space_group": "C2/m", "share_of_atoms": 0.206, "formation_energy_eV_per_atom": -1.798, "structure_is_from": "Alexandria"}], "energy_above_that_mixture_meV_per_atom": 6}, "structure": {"cell": {"a": 7.061, "b": 7.102, "c": 7.108, "alpha": 109.11, "beta": 109.24, "gamma": 108.52}, "sites": [["Ag", "1a", 0, 0, 0], ["Np", "1b", 0, 0, 0.5], ["Np", "1c", 0, 0.5, 0], ["Np", "1d", 0.5, 0, 0], ["Np", "1h", 0.5, 0.5, 0.5], ["O", "2i", 0.0304, 0.727, 0.2733], ["O", "2i", 0.1854, 0.4076, 0.1844], ["O", "2i", 0.202, 0.9924, 0.7998], ["O", "2i", 0.2629, 0.2147, 0.5341], ["O", "2i", 0.3238, 0.7784, 0.0478], ["O", "2i", 0.4596, 0.7231, 0.6905]], "relaxed_in": "r²SCAN", "before_relaxation": {"source": "a calculated one from the Alexandria database", "space_group": "I4/mmm", "cell": {"a": 8.221, "c": 8.249}, "sites": [["Ag", "2a", 0, 0, 0], ["Np", "8f", 0.25, 0.25, 0.25], ["O", "8h", 0.2102, 0.2102, 0], ["O", "16n", 0, 0.2515, 0.2835]]}}, "notes_on_the_results": {"notes": ["The crystal's relaxation began in space group I4/mmm with 17 atoms in the primitive cell, and didn't keep that symmetry.", "Through its 4 O, Ag shares corners with 8 Np. Through its 6 O, each Np shares corners with 2 Ag and 6 Np (Np–O–Np 149 to 163°).", "Against the structure on which the magnetic orders were first compared, the lowest one's relaxation strains the crystal by up to 2.9% and shifts atoms by up to 0.24 Å.", "The band gap is indirect, from the zone-boundary point k = (0.5, 0, 0) to Γ. Both edges of the gap belong to the majority spin. The least direct gap within one spin lies at a point near k = (0.3, 0.31, −0.31). r²SCAN puts the filled 5f levels of neptunium too high and the empty ones too low, so the real gap may be much wider than r²SCAN's, as it was by 1.5 to 2 eV in our tests of three dioxides. Here k is in the reciprocal axes of the conventional cell."]}, "run_times": {"relaxation_and_ground_state": ["The learned potential PET-OMat, first guess at the structure, which DFT may not use (17 atoms): 8 s on 4 vCPUs (Intel Xeon).", "r²SCAN single point, 6 runs (17 atoms): from 26 s (5×5×5 k-mesh, light settings) to 2.7 min (32 k-points, spin-polarised) on 4 vCPUs (Intel Xeon), summing to 9.4 min.", "r²SCAN single point, 28 runs (spin-polarised): from 39 s (17 atoms, 5×5×5 k-mesh, light settings) to 8.0 min (68 atoms, 32 k-points, light settings) on 16 vCPUs, summing to 54 min.", "r²SCAN relaxation, 11 runs (spin-polarised): from 81 s (17 atoms, 4×4×4 k-mesh, 4 steps) to 37 min (17 atoms, 192 k-points, 22 steps) on 16 vCPUs (Intel Xeon), summing to 88 min.", "r²SCAN relaxation, with its SCF unconverged (17 atoms, 4×4×4 k-mesh, spin-polarised, 6 steps): 8.3 min on 16 vCPUs (Intel Xeon).", "r²SCAN relaxation, unconverged (17 atoms, 4×4×4 k-mesh, spin-polarised, 30 steps): 80 min on 16 vCPUs (Intel Xeon).", "r²SCAN single point with band energies, 3 runs (17 atoms, spin-polarised): from 52 s (48 k-points, bands at 16 k-points) to 4.0 min (180 k-points, bands at 259 k-points) on 16 vCPUs (Intel Xeon), summing to 6.9 min.", "r²SCAN+SOC single point with band energies, 2 runs (17 atoms, 48 k-points): 5.0 min (bands at 16 k-points) and 42 min (with a search for the band edges over many further k-points) on 16 vCPUs (Intel Xeon).", "Together these used 76 vCPU-hours."]}}